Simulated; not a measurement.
{"formula": "Ba2SrMg", "space_group": "P4/mmm", "property": "Bader charges", "method": {"name": "r²SCAN, with Bader's analysis of the density", "program": "our DFT code", "known_error": "In our tests on over 100 crystals, our DFT code's and VASP's mean charges of an element differed by 0.01 e in the median, and by about 0.3 e at most, in perchlorates, where our DFT code's match a calculation with all the electrons."}, "notes": ["A Bader charge is not an oxidation state: in a salt it's usually smaller, and in an alloy it also counts how the atoms share the space.", "Our own script averages the atoms' charges, and gives any maximum of the density on a bond between two like atoms of a non-metal or metalloid to those atoms."], "caution": "Some of these results are doubtful; see the notes after them.", "structure": {"cell": {"a": 4.41, "c": 10.824}, "sites": [["Ba", "2g", 0, 0, 0.3063], ["Sr", "1c", 0.5, 0.5, 0], ["Mg", "1d", 0.5, 0.5, 0.5]], "relaxed_in": "r²SCAN", "starting_structure": "a calculated one from the Alexandria database"}, "values": {"mean_charges_e": null}, "ground_state": {"method": "r²SCAN", "program": "our DFT code", "energy_above_hull_meV_per_atom": 26, "magnetic_order": "ferromagnetic", "kind_of_order_is_decided_in_this_method": false}, "notes_on_the_results": {"notes": ["A run for this analysis departs from the ground state's: a moment differs by 0.40 μB. So one of the two isn't converged, or they are in different states. For that reason its figures, which follow, don't count as the crystal's values.", "Bader charges, in e, as each element's mean: Ba +0.76, Sr −0.25 and Mg −1.27.", "The atoms' regions have mean volumes, in Å³, of: Ba 43.1, Sr 69.6 and Mg 54.7.", "The remaining notes are on the crystal's structure and ground state.", "The magnetic order is undecided, since no order with opposed spins was tried. DFT often gives a metal weak moments that the real one lacks, so this one's may not be real."]}, "run_times": {"this_property": ["Our DFT code, r²SCAN single point with Bader charges, 2 runs (4 atoms, 968 k-points, spin-polarised): 70 to 78 s each on 4 vCPUs (AMD EPYC)."]}}